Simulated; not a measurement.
{"formula": "Mg(N3)2·6H2O", "space_group": "Fmmm", "property": "effective masses", "method": {"name": "r²SCAN+rVV10 without spin–orbit coupling or phonons, as the bare bands' conductivity masses, averaged over each edge's carriers at 300 K", "program": "The DFT code and BoltzTraP2 26.3.1"}, "notes": ["A carrier's mass is the harmonic mean over directions.", "The distance to the next band is the least at one k-point, among the states within 0.1 eV of the edge.", "Values are capped at 50 mₑ. A heavier mass is only rough, and the interpolation's noise can make it far too light.", "Coordinates of k are in the reciprocal axes of the conventional cell.", "The remaining notes are on the crystal's structure and ground state.", "r²SCAN makes azides too stable beside N₂. So an azide can seem stable though the real one would release energy by giving off N₂.", "In a crystal of molecules, the gap in r²SCAN+rVV10 was typically 35 to 45% narrower than by G₀W₀ in our tests."], "caution": "Some of these results are doubtful; see the notes after them.", "structure": {"cell": {"a": 6.252, "b": 11.356, "c": 13.078}, "sites": [["Mg", "4a", 0, 0, 0], ["O", "8h", 0, 0.178, 0], ["O", "16n", 0.2278, 0, 0.1159], ["N", "8c", 0, 0.25, 0.25], ["N", "16m", 0, 0.1896, 0.3226], ["H", "16m", 0, 0.2291, 0.0604], ["H", "32p", 0.192, 0.0685, 0.3608]], "relaxed_in": "r²SCAN+rVV10", "starting_structure": "a calculated one from the Materials Project"}, "values": {"electron_mass_mₑ": 2.0, "electron_masses_by_direction_mₑ": {"along b": 1.2, "along a": 2.8, "along c": 3.7}, "electron_density_of_states_mass_mₑ": 4.0, "effective_density_of_conduction_states_at_300_K_per_cm3": 2e+20, "conduction_bottom_at": "near k = (0.46, 0, 0)", "distance_to_the_next_conduction_band_eV": 0.09, "hole_mass_mₑ": 6.2, "hole_masses_by_direction_mₑ": {"along b": 4.0, "along a": 4.5, "along c": "over 50"}, "hole_density_of_states_mass_mₑ": 7.6, "effective_density_of_valence_states_at_300_K_per_cm3": 5.2e+20, "valence_top_at": "zone-boundary point k = (0, 1, 1)", "distance_to_the_next_valence_band_eV": 0.04}, "ground_state": {"method": "r²SCAN+rVV10", "program": "dft", "energy_above_hull_meV_per_atom": 152, "magnetic_order": "none"}, "notes_on_the_results": {"notes": ["Holes, whose edge lies at the zone-boundary point k = (0, 1, 1): 3.98 mₑ along b, 4.50 along a and 120 along c, with a harmonic mean of 6.23. Their density-of-states mass, with all bands and valleys, is 7.58 mₑ. At the edge's own wavevector, the next band lies 0.28 eV lower. Among the states within 0.1 eV of the edge, that vertical distance falls to about 0.04 eV."], "on_the_method": {"known_error": "We have no test on crystals of molecules or on bands as narrow as its holes', whose masses depend strongly on the functional, and whose real carriers often hop as small polarons."}}, "run_times": {"this_property": ["r²SCAN+rVV10 single point with band energies, 5 runs (25 atoms, 45 k-points): from 8 s (bands at 51 k-points) to 29 s (bands at 253 k-points) on 16 vCPUs (Intel Xeon), summing to 94 s.", "BoltzTraP2, band interpolation and Boltzmann transport (25 atoms, 7 bands, 542 irreducible k-points): 7 s on 4 vCPUs (Intel Xeon).", "Together these used 26 vCPU-minutes."]}}